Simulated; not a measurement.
{"material": "amorphous SiO₂/largely crystalline HfO₂ with an oxide layer of 75% Ba and 25% Ta", "family": "dipole layers between amorphous silica and largely crystalline hafnia", "design": {"dopant": "Ta", "codopant": "Ba", "share": 75}, "added_cations_1e14_per_cm2": {"Ba": 5.44, "Ta": 1.81}, "method": "Learned potentials made this structure. NEP89 quenched the two films, and PET-MAD relaxed them, and then, with every mass set to 25 u, melted the middle of the stack at 5000 K, held it at 3200 K for 4.5 ps, cooled it to 1400 K in 9 ps and then to 100 K, and relaxed it. r²SCAN at 500 eV (PAW, Γ point, dipole correction) then relaxed it for up to 12 steps, towards 0.12 eV/Å. Atoms tagged 0 stayed where the potentials put them, and those tagged 2 moved as one body. The undoped stacks' and crystalline oxides' values were calculated beforehand in the DFT code, with the same PAW files. A threshold shift is the vacuum step of a blank, which is the same stack with a layer of HfO₂, less this stack's.", "check_against_measurements": "This method missed its check: for six elements, differences between mean shifts were 0.32 V off, where 0.25 was allowed and predicting no change gives 0.44. That supports a large change's direction, and not its size. The other quantities are unchecked. No measured shift was compared for Ba.", "limits": "There is no silicon channel, gate metal or fixed charge, and the layer was put at the interface by hand. The potentials have no explicit long-range electrostatics. PET-MAD's energies favour large dipoles more than r²SCAN's do, so it probably exaggerates differences between layers. The slab's free faces can set its gap. The melt's height is fixed by an assumed volume for each oxide, which the added thickness mostly repeats.", "note": "This is one small glass. Its step scatters from glass to glass by 0.6 to 1.2 V, depending on the layer, so only the mean of many is a prediction. A state's shares are as the DFT code divides it among the atoms, and another division would give other shares.", "zero_of_the_shifts": "The blank only adds HfO₂ to HfO₂, which should shift nothing, yet its vacuum step lies 0.26 ± 0.05 V from that of the stack with no layer, for an unknown cause. So the zero of these shifts is unsure by about that much, and those from the blank were mostly more negative than the measured ones.", "threshold_shift_of_all_cells_V": {"mean": -1.09, "standard_error": 0.079, "cells": 127, "mean_from_the_stack_with_no_layer": -0.825}, "r2SCAN": {"vacuum_step_hafnia_less_silica_eV": -1.295, "slab_gap_eV": 3.435, "highest_filled_state_shares": {"O": 0.94, "Si": 0.05, "Hf": 0.0, "Ba": 0.01, "Ta": 0.0}, "lowest_empty_state_shares": {"O": 0.41, "Si": 0.0, "Hf": 0.45, "Ba": 0.0, "Ta": 0.14}, "threshold_shift_V": -0.534, "largest_force_left_eV_per_angstrom": 0.109, "dopants": {"Ba": {"effective_coordination_number": 5.63, "oxygen_bond_angstrom": 2.715, "share_of_its_oxygens_on_Si": 0.72, "share_of_its_oxygens_on_Hf": 0.38}, "Ta": {"effective_coordination_number": 5.75, "oxygen_bond_angstrom": 1.967, "share_of_its_oxygens_on_Si": 0.33, "share_of_its_oxygens_on_Hf": 0.67}}, "Si_O_Si_bridges": 41, "oxygens_on_one_Si": 14, "O_O_bonds": 0}, "structure_from_the_learned_potentials": {"cell_angstrom": [10.5, 10.5, 30.0], "elements": "O O Si O O Si O O O O Si Si O Si O O Si Si Si O Si O O O Si Si O O O O Si Si O O O O Si O O O O O Si O Si Si O Si O O O O Si O O O O O O O O Si O Si Si Si O O Si O O O O O Hf O O O O O O Hf Hf Hf Hf O Hf Hf O O O O O O O Hf O Hf O O O O O O Hf O Hf Hf O O Hf O Hf O O O O O Hf Hf Hf O O Hf O O O Hf O O O Hf Hf O O Hf O O O O Hf Hf O O Ba Ba O Ta O O Ba O O O Ba O Ta O Ba Ba O O O", "tags": "1001110011011110011100101001010001101000000101000011000101100111111101012112212121111221111122222121122112221122212211111111222211122122121122221111111111111111111", "positions_angstrom": [[6.467, 5.729, 11.517], [4.109, 6.675, 7.587], [1.584, 4.051, 8.11], [6.766, 0.192, 12.516], [8.727, 5.736, 12.972], [2.906, 3.616, 10.742], [2.352, 7.379, 5.833], [8.678, 5.124, 7.727], [3.442, 2.302, 9.996], [8.873, 3.684, 9.851], [1.629, 8.667, 6.554], [7.103, 5.899, 13.026], [1.785, 9.16, 15.388], [1.192, 9.192, 9.551], [3.749, 0.003, 10.892], [1.655, 8.47, 8.18], [7.398, 9.168, 8.643], [0.642, 7.972, 15.078], [7.876, 10.458, 11.39], [2.412, 3.158, 12.228], [3.836, 0.393, 6.412], [2.869, 3.189, 7.642], [4.414, 8.577, 15.485], [0.127, 3.354, 7.946], [3.327, 9.489, 14.767], [7.943, 5.652, 6.363], [7.91, 9.407, 5.543], [1.716, 0.258, 9.355], [6.96, 10.434, 7.723], [9.176, 9.861, 12.166], [5.672, 6.67, 8.006], [6.789, 10.482, 6.102], [5.194, 10.15, 5.862], [10.247, 8.841, 9.978], [1.372, 10.444, 12.361], [5.534, 3.272, 6.768], [10.49, 9.943, 13.104], [0.074, 8.82, 6.066], [6.182, 8.06, 8.702], [6.534, 6.389, 6.675], [7.602, 4.289, 5.49], [2.514, 9.981, 6.16], [3.943, 3.288, 6.412], [2.171, 8.503, 10.757], [9.007, 8.393, 6.269], [2.695, 9.629, 11.807], [3.984, 0.674, 8.017], [2.973, 6.073, 6.581], [8.116, 2.613, 7.393], [3.692, 1.853, 5.658], [8.251, 3.019, 12.437], [1.779, 4.29, 9.746], [9.042, 3.619, 8.241], [3.614, 4.779, 5.758], [7.008, 1.477, 5.457], [3.542, 0.569, 14.905], [8.846, 6.849, 5.716], [3.373, 9.001, 13.147], [6.397, 3.278, 10.57], [8.65, 8.45, 7.867], [5.913, 5.393, 8.974], [3.252, 0.785, 9.502], [8.207, 1.292, 10.51], [7.948, 2.822, 10.888], [1.624, 4.16, 13.316], [5.741, 4.765, 10.458], [6.761, 4.577, 13.965], [4.176, 4.634, 10.892], [7.038, 2.917, 6.227], [7.53, 9.417, 10.207], [1.665, 5.462, 7.332], [2.307, 3.994, 14.815], [0.469, 6.133, 24.536], [1.55, 8.554, 19.566], [2.895, 4.465, 20.514], [8.109, 7.874, 22.527], [5.388, 0.879, 22.722], [1.481, 6.609, 15.231], [8.153, 2.623, 24.482], [9.234, 9.597, 20.844], [0.463, 2.633, 24.541], [0.25, 7.128, 19.496], [5.315, 5.838, 18.037], [1.854, 5.115, 16.523], [3.212, 7.817, 20.357], [0.462, 9.636, 24.542], [6.861, 4.374, 24.109], [7.782, 7.872, 20.405], [3.75, 9.735, 20.781], [3.763, 5.574, 16.749], [0.501, 6.209, 17.769], [9.358, 6.219, 20.894], [8.109, 4.372, 22.524], [8.153, 9.62, 24.488], [5.388, 4.379, 22.719], [1.611, 7.884, 24.113], [0.138, 0.881, 22.725], [8.084, 0.668, 20.288], [2.859, 7.89, 22.527], [1.726, 6.032, 20.259], [4.049, 2.582, 20.905], [8.109, 0.871, 22.529], [5.388, 7.882, 22.721], [4.238, 4.307, 19.015], [7.539, 2.023, 17.104], [0.136, 7.884, 22.727], [4.273, 2.63, 23.008], [6.859, 7.875, 24.112], [6.941, 6.411, 17.029], [3.875, 1.356, 18.739], [1.609, 0.884, 24.116], [8.158, 6.118, 24.482], [9.524, 2.628, 23.011], [4.436, 7.458, 18.774], [5.712, 2.627, 24.536], [2.904, 9.635, 24.487], [6.825, 6.073, 19.867], [9.041, 4.36, 18.633], [8.064, 4.516, 20.361], [2.636, 1.017, 20.298], [0.073, 2.653, 19.054], [9.252, 2.574, 20.791], [1.115, 0.925, 19.059], [8.954, 6.282, 17.061], [2.86, 4.382, 22.523], [2.909, 6.134, 24.477], [2.907, 2.637, 24.485], [9.526, 6.128, 23.01], [6.793, 9.513, 20.121], [1.54, 2.968, 20.439], [6.618, 3.116, 20.491], [9.522, 9.631, 23.014], [6.858, 0.874, 24.114], [8.902, 7.665, 18.734], [5.716, 6.128, 24.533], [4.276, 6.131, 23.005], [6.163, 3.462, 17.669], [0.138, 4.379, 22.725], [4.137, 6.088, 21.009], [1.13, 3.486, 17.526], [1.614, 4.382, 24.111], [4.272, 9.631, 23.012], [5.711, 9.627, 24.54], [2.859, 0.888, 22.53], [4.074, 6.394, 14.045], [10.45, 6.621, 11.181], [6.515, 7.229, 13.626], [5.287, 2.621, 19.235], [6.542, 1.174, 18.857], [8.295, 2.646, 15.335], [5.085, 9.745, 17.744], [9.004, 1.373, 18.423], [9.747, 7.869, 15.94], [0.112, 3.583, 13.566], [1.269, 1.411, 15.807], [1.782, 5.593, 12.664], [8.803, 3.988, 14.097], [0.214, 8.324, 13.512], [7.649, 9.223, 14.618], [5.523, 1.944, 13.748], [9.388, 5.041, 15.605], [10.09, 0.23, 14.417], [6.637, 0.641, 16.144]]}, "structure_after_r2SCAN": {"cell_angstrom": [10.5, 10.5, 30.0], "elements": "O O Si O O Si O O O O Si Si O Si O O Si Si Si O Si O O O Si Si O O O O Si Si O O O O Si O O O O O Si O Si Si O Si O O O O Si O O O O O O O O Si O Si Si Si O O Si O O O O O Hf O O O O O O Hf Hf Hf Hf O Hf Hf O O O O O O O Hf O Hf O O O O O O Hf O Hf Hf O O Hf O Hf O O O O O Hf Hf Hf O O Hf O O O Hf O O O Hf Hf O O Hf O O O O Hf Hf O O Ba Ba O Ta O O Ba O O O Ba O Ta O Ba Ba O O O", "tags": "1001110011011110011100101001010001101000000101000011000101100111111101012112212121111221111122222121122112221122212211111111222211122122121122221111111111111111111", "positions_angstrom": [[6.354, 5.952, 11.542], [4.109, 6.675, 7.587], [1.584, 4.051, 8.11], [6.721, 0.309, 12.481], [8.823, 5.9, 12.651], [2.944, 3.716, 10.703], [2.352, 7.379, 5.833], [8.678, 5.124, 7.727], [3.482, 2.407, 9.954], [8.889, 3.739, 9.847], [1.629, 8.667, 6.554], [7.242, 6.131, 12.922], [1.904, 9.513, 15.313], [1.206, 9.324, 9.491], [3.789, 0.133, 10.826], [1.655, 8.47, 8.18], [7.398, 9.168, 8.643], [0.795, 8.332, 14.918], [7.82, 10.554, 11.352], [2.511, 3.306, 12.216], [3.836, 0.393, 6.412], [2.869, 3.189, 7.642], [4.599, 9.035, 15.356], [0.127, 3.354, 7.946], [3.419, 9.871, 14.689], [7.943, 5.652, 6.363], [7.91, 9.407, 5.543], [1.73, 0.379, 9.274], [6.96, 10.434, 7.723], [9.159, 10.034, 12.105], [5.672, 6.67, 8.006], [6.789, 10.482, 6.102], [5.194, 10.15, 5.862], [10.256, 9.016, 9.922], [1.371, 10.737, 12.188], [5.534, 3.272, 6.768], [10.514, 10.194, 12.957], [0.074, 8.82, 6.066], [6.182, 8.06, 8.702], [6.534, 6.389, 6.675], [7.602, 4.289, 5.49], [2.514, 9.981, 6.16], [3.943, 3.288, 6.412], [2.178, 8.682, 10.727], [9.007, 8.393, 6.269], [2.68, 9.851, 11.738], [3.984, 0.674, 8.017], [2.973, 6.073, 6.581], [8.116, 2.613, 7.393], [3.692, 1.853, 5.658], [8.441, 3.088, 12.463], [1.774, 4.336, 9.732], [9.042, 3.619, 8.241], [3.614, 4.779, 5.758], [7.008, 1.477, 5.457], [3.588, 0.958, 14.804], [8.846, 6.849, 5.716], [3.383, 9.32, 13.095], [6.452, 3.44, 10.762], [8.65, 8.45, 7.867], [5.913, 5.393, 8.974], [3.267, 0.892, 9.461], [8.117, 1.394, 10.476], [8.008, 2.917, 10.94], [1.847, 4.478, 13.203], [5.758, 4.887, 10.496], [6.981, 4.806, 13.901], [4.19, 4.741, 10.839], [7.038, 2.917, 6.227], [7.505, 9.47, 10.199], [1.665, 5.462, 7.332], [2.562, 4.387, 14.677], [0.736, 6.853, 24.32], [1.86, 9.184, 19.17], [3.156, 5.197, 20.309], [8.376, 8.594, 22.311], [5.655, 1.599, 22.506], [1.63, 6.956, 14.99], [8.42, 3.342, 24.265], [9.486, 10.299, 20.637], [0.73, 3.353, 24.325], [0.54, 7.772, 19.184], [5.52, 6.538, 17.775], [2.121, 5.579, 16.335], [3.452, 8.511, 20.126], [0.728, 10.356, 24.326], [7.128, 5.094, 23.892], [8.075, 8.522, 20.163], [3.986, 10.438, 20.55], [4.009, 6.149, 16.495], [0.793, 6.701, 17.566], [9.631, 6.905, 20.666], [8.376, 5.091, 22.307], [8.42, 10.339, 24.271], [5.655, 5.099, 22.502], [1.878, 8.604, 23.897], [0.405, 1.601, 22.509], [8.292, 1.317, 20.085], [3.126, 8.61, 22.31], [1.978, 6.767, 20.144], [4.321, 3.311, 20.701], [8.376, 1.59, 22.313], [5.655, 8.602, 22.504], [4.497, 5.024, 18.802], [7.724, 2.584, 16.932], [0.403, 8.603, 22.51], [4.54, 3.349, 22.792], [7.126, 8.594, 23.896], [7.162, 7.084, 16.805], [4.08, 2.099, 18.53], [1.876, 1.604, 23.9], [8.425, 6.838, 24.266], [9.791, 3.348, 22.794], [4.664, 8.14, 18.536], [5.979, 3.347, 24.32], [3.171, 10.355, 24.27], [7.093, 6.745, 19.659], [9.232, 5.038, 18.38], [8.323, 5.193, 20.162], [2.903, 1.734, 20.111], [0.318, 3.244, 18.872], [9.527, 3.315, 20.591], [1.323, 1.53, 18.975], [9.132, 6.717, 16.912], [3.126, 5.102, 22.306], [3.176, 6.854, 24.261], [3.174, 3.357, 24.268], [9.793, 6.848, 22.794], [7.067, 10.155, 19.856], [1.816, 3.69, 20.177], [6.888, 3.788, 20.268], [9.789, 10.35, 22.797], [7.125, 1.594, 23.897], [9.178, 8.29, 18.497], [5.982, 6.847, 24.316], [4.543, 6.85, 22.788], [6.413, 4.096, 17.429], [0.405, 5.098, 22.508], [4.414, 6.798, 20.788], [1.303, 3.979, 17.281], [1.881, 5.101, 23.895], [4.539, 10.351, 22.795], [5.978, 10.347, 24.323], [3.126, 1.608, 22.313], [4.236, 6.844, 13.774], [10.603, 6.748, 11.016], [6.756, 7.482, 13.56], [5.531, 3.329, 19.019], [6.714, 1.816, 18.666], [8.89, 3.002, 15.369], [5.169, 10.458, 17.528], [9.204, 1.972, 18.282], [9.936, 8.284, 15.797], [0.312, 3.999, 13.464], [1.237, 1.836, 15.582], [2.049, 5.842, 12.435], [8.991, 4.287, 13.994], [0.384, 8.612, 13.346], [7.699, 9.538, 14.642], [5.519, 2.228, 13.547], [9.41, 5.571, 15.356], [10.142, 0.482, 14.275], [6.753, 1.297, 15.913]]}, "run_times": ["melt and quench of 2 cells with the learned potential PET-MAD, 64 runs (163 atoms): 2,052 to 5,131 s each on 4 vCPUs (AMD EPYC, Intel Xeon).", "r²SCAN relaxation, 128 runs (163 atoms): 124 to 1,197 s each on 16 vCPUs (AMD EPYC, Intel Xeon).", "HSE06 single point, 4 runs (163 atoms): 412 to 1,347 s each on 16 vCPUs (AMD EPYC, Intel Xeon)."]}